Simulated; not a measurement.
{"formula": "CePdIn", "space_group": "P-62m", "property": "magnetic moments under pressure", "method": {"name": "r²SCAN, from cells of slightly less and more volume with the shape and atoms relaxed, at 0 K", "program": "dft", "known_error": "In our tests of r²SCAN on three strongly magnetic metals, the net moment's fall with pressure was within 12% of the measured one in two of them, but three times too small in YFe₂, and in 29 crystals whose d ln m/d ln V was 1 or more, another meta-GGA found no magnetic order in half, and typically differed by a factor of two in the rest."}, "notes": ["The remaining notes are on the crystal's structure and ground state.", "r²SCAN leaves the 4f electron of trivalent Ce at the Fermi level, which can make an insulator a metal. A partly filled 4f shell has several states in r²SCAN, and a calculation can end in one that is up to 0.1 eV per atom above the lowest.", "r²SCAN can give a metal moments that are too large, or that the real one lacks, and can choose the wrong order."], "caution": "Some of these results are doubtful; see the notes after them.", "values": {"log_moment_slope_with_log_volume": null, "hydrostatic_bulk_modulus_GPa": 77.9}, "structure": {"cell": {"a": 7.78, "c": 4.019}, "sites": [["Ce", "3f", 0.414, 0, 0], ["Pd", "1a", 0, 0, 0], ["Pd", "2d", "1/3", "2/3", 0.5], ["In", "3g", 0.7498, 0, 0.5]], "relaxed_in": "r²SCAN", "starting_structure": "a measured one from the Crystallography Open Database"}, "ground_state": {"method": "r²SCAN", "program": "dft", "energy_above_hull_meV_per_atom": 0, "magnetic_order": "antiferromagnetic", "kind_of_order_is_decided_in_this_method": false}, "notes_on_the_results": {"notes": ["With 2% less and more volume (steps of 0.02 in ln V), and the shape and atoms relaxed, in the same magnetic order, the pressure changes by +1.63 and −1.49 GPa, which is a bulk modulus of 77.9 GPa. Each 1% of volume changes a by 0.30% and c by 0.40%.", "The integral of the spin density's size, which is 0.36 μB per atom, changes by −2.31% when squeezed and by +2.14% when stretched, but some spins turn over, so no slope is given.", "Its elastic constants didn't settle whether the structure is mechanically stable, and these results are for it with its symmetry kept.", "The remaining notes are on the crystal's structure and ground state.", "Learned potentials relaxed some other structures of this formula and put them higher, and DFT didn't calculate them, so one may still be lower.", "The magnetic order is undecided, since the lowest states are too close to rank with confidence."]}, "run_times": {"this_property": ["r²SCAN relaxation in a fixed cell, 7 runs (18 atoms, 294 k-points, spin-polarised): from 3.6 min (3 steps) to 15 min (4 steps) on 16 vCPUs (AMD EPYC), summing to 51 min."]}}